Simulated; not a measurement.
{"formula": "Mg3Bi2", "space_group": "P-3m1", "property": "the elastic constants, and the bulk, shear and Young's moduli, in a hybrid", "method": {"name": "small strains in a hybrid, starting from the crystal as relaxed in r²SCANh", "program": "dft", "run_in": "r²SCANh", "as_run": ["The DFT code strained the relaxed crystal in r²SCANh. Its stresses are corrected for a coarse k-mesh by runs of r²SCAN."], "in_general": "The crystal is strained slightly along each independent direction, in the hybrid that relaxed it and its own magnetic order. Each cell's atoms are relaxed on a coarse k-mesh, and r²SCAN's change of stress on a fine one corrects for that, except in a magnetic or correlated insulator, or where a strain nearly closes r²SCAN's gap. The moduli are Hill's means at 0 K. The DFT code relaxes the crystal and each strained cell's atoms, and gives the stresses. Our own scripts combine them and fit the constants.", "caveats": ["Those differ slightly, which adds to the error of any difference between the runs, and can by itself fail a check."]}, "notes": ["The DFT code strained the relaxed crystal in r²SCANh. Its stresses are corrected for a coarse k-mesh by runs of r²SCAN."], "values": {"bulk_modulus_in_GPa": 42, "shear_modulus_in_GPa": 17, "Young's_modulus_in_GPa": 44}, "structure": {"cell": {"a": 4.657, "c": 7.386}, "sites": [["Mg", "1a", 0, 0, 0], ["Mg", "2d", "1/3", "2/3", 0.3701], ["Bi", "2d", "1/3", "2/3", 0.7756]], "relaxed_in": "r²SCANh", "starting_structure": "a calculated one from the Materials Project"}, "notes_on_the_results": {"notes": ["Elastic constants in GPa (atoms relaxed under strains of about 1%, x along a and y in the plane of a and b): C₁₁ = 72.3, C₁₂ = 36.0, C₁₃ = 20.4, C₃₃ = 79.4, C₄₄ = 13.9, C₁₄ = −6.9.", "A polycrystal, by Hill's mean: bulk modulus 41.9 GPa, shear modulus 16.8 GPa, Young's modulus 44.4 GPa, Poisson's ratio 0.32.", "Held at the hybrid's lattice and not its own, and with its atoms relaxed, r²SCAN gives a bulk modulus of 42.0 GPa and a shear modulus of 17.5 GPa."]}, "run_times": {"this_calculation": ["r²SCAN relaxation in a fixed cell for the elastic constants, 5 runs (5 atoms, 2,025 k-points): from 37 s (5 steps) to 92 s (4 steps) on 16 vCPUs, summing to 5.4 min.", "r²SCANh relaxation in a fixed cell for the elastic constants, 4 runs (5 atoms, 75 k-points, 2 steps): 7 to 25 s each on 16 vCPUs, summing to 62 s.", "r²SCAN single point for the elastic constants, 4 runs (5 atoms, 75 k-points): 14 s each on 4 vCPUs (Intel Xeon), summing to 56 s.", "r²SCAN single point for the elastic constants, 4 runs (5 atoms, 2,025 k-points): 7 to 14 s each on 16 vCPUs, summing to 45 s.", "Together these used 2.0 vCPU-hours."]}}